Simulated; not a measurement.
{"formula": "Na3Bi2PuS6", "space_group": "C2/m", "property": "relaxed structure and formation energy", "method": {"name": "r²SCAN", "program": "dft", "known_error": "On compounds of Pa to Cm in our tests, with or without rVV10, it missed over 50 measured formation enthalpies by 0.07 to 0.08 eV per atom and 147 volumes by 2.2% on average."}, "notes": ["A learned potential took the relaxation's first steps, and DFT finished it. No distortion of lower symmetry was looked for, except any that an order of spins or orbitals brings, so the crystal may be unstable against one.", "The values with spin–orbit coupling rest on a further run, with no atom moved and the spins started along c. All the others leave it out. With Pa to Cm we haven't tested the coupling's effect on the formation energy against measurement, and it can differ much between functionals and between programs.", "The hull is built from a list of measured and predicted phases of these elements, in the same method. Most of those were relaxed by a learned potential and then loosely by DFT, which in a few left the potential's cell as it was.", "In our tests the cohesive energies of Th to Cm missed by up to 1 eV per atom.", "Without spin–orbit coupling, which lowers free atoms of Tl, Pb, Bi and Po, the cohesive energy is too high.", "The density takes Pu's mass number as 244.", "A label such as Na1 counts that element's sites, in the structure's order.", "Our list of phases has no other structure of this formula, so none was compared.", "A partly filled 5f shell has several states in r²SCAN, and a calculation can end in one that is up to 0.1 eV per atom above the lowest, with another gap and another ranking of the magnetic orders.", "The moments on plutonium are the spins alone, without the orbital moment, which opposes the spin and is usually as large or larger. The real moments on plutonium, and their order, may be quite different, or they may vanish. With five 5f electrons plutonium's real moment is about 1 μB at most, and with six it is zero, so a larger spin here doesn't mean a larger real moment.", "Plutonium has no stable isotope, so this crystal is radioactive.", "Its two gaps alone don't show whether spin–orbit coupling has inverted the bands.", "With spin–orbit coupling a gap in r²SCAN is usually too narrow, unless the bands are inverted, so it needn't be nearer the real one than the gap without.", "r²SCAN can choose the wrong magnetic order, or give one to a crystal that really has none."], "structure": {"cell": {"a": 7.043, "b": 12.207, "c": 7.081, "beta": 109.34}, "sites": [["Na", "2a", 0, 0, 0], ["Na", "4g", 0, 0.3297, 0], ["Bi", "4h", 0, 0.1661, 0.5], ["Pu", "2d", 0, 0.5, 0.5], ["S", "4i", 0.2473, 0, 0.7358], ["S", "8j", 0.2447, 0.3341, 0.7364]], "relaxed_in": "r²SCAN", "before_relaxation": {"source": "a calculated one from the Alexandria database", "space_group": "C2/m", "cell": {"a": 7.064, "b": 12.235, "c": 7.136, "beta": 109.25}, "sites": [["Na", "2a", 0, 0, 0], ["Na", "4g", 0, 0.3288, 0], ["Bi", "4h", 0, 0.1661, 0.5], ["Pu", "2d", 0, 0.5, 0.5], ["S", "4i", 0.249, 0, 0.7344], ["S", "8j", 0.2424, 0.3356, 0.7339]]}}, "values": {"formation_energy_eV_per_atom": -1.234, "energy_above_hull_meV_per_atom": 0, "cohesive_energy_eV_per_atom": 3.63, "band_gap_eV": 1.02, "gap_is_direct": true, "least_direct_gap_eV": 1.02, "density_g_per_cm3": 5.34, "volume_Å3_per_atom": 23.94, "magnetic_order": "antiferromagnetic", "kind_of_order_is_decided_in_this_method": true, "net_moment_μB_per_formula_unit": 0.0, "formation_energy_with_spin_orbit_eV_per_atom": -1.165, "band_gap_with_spin_orbit_eV": 0.63, "dimensions_of_bonding": 3, "is_polar": false, "nearest_neighbours_Å": {"Pu–S": 2.82, "Bi–S": 2.83, "Na–S": 2.91}, "neighbours": {"Na1": "6 S (4 at 2.93 and 2 at 2.95 Å) [NaS₆ octahedron]", "Na2": "6 S (2 at 2.91, 2 at 2.93 and 2 at 2.96 Å) [NaS₆ octahedron, angles 87 to 93°]", "Bi": "6 S (4 at 2.83 and 2 at 2.84 Å) [BiS₆ octahedron]", "Pu": "6 S at 2.82 Å [PuS₆ octahedron]", "S1": "1 Pu at 2.82 Å, 2 Bi at 2.83 Å and 3 Na (1 at 2.95 and 2 at 2.96 Å)", "S2": "1 Pu at 2.82 Å, 2 Bi at 2.83 and 2.84 Å and 3 Na (1 at 2.91 and 2 at 2.93 Å)"}, "lowest_mixture_of_other_formulas": [{"formula": "NaBiS2", "space_group": "R-3m", "share_of_atoms": 0.667, "formation_energy_eV_per_atom": -0.878, "structure_is_from": "the Materials Project"}, {"formula": "NaPuS2", "space_group": "R-3m", "share_of_atoms": 0.333, "formation_energy_eV_per_atom": -1.938, "structure_is_by_analogy": true}], "energy_above_that_mixture_meV_per_atom": -3}, "notes_on_the_results": {"notes": ["Through its 6 S, each Na shares edges with 6 Na, 4 Bi and 2 Pu, and corners with 4 Bi and 2 Pu. Through its 6 S, Bi shares edges with 6 Na, 3 Bi and 3 Pu, and corners with 6 Na. Through its 6 S, Pu shares edges with 6 Na and 6 Bi, and corners with 6 Na.", "The formation energy is relative to bcc Na, rhombohedral Bi, distorted δ-Pu (not its usual form, antiferromagnetic in r²SCAN, unlike the real metal) and orthorhombic S₈.", "Its gap is called direct or indirect in the zone of the magnetic cell, which is twice as large as the crystal's primitive cell and folds its bands. r²SCAN puts the filled 5f levels of plutonium too high and the empty ones too low, so the real gap may be much wider than r²SCAN's."]}, "run_times": {"relaxation_and_ground_state": ["The learned potential PET-OMat, first guess at the structure, which DFT may not use (12 atoms): 8 s on 4 vCPUs (Intel Xeon).", "r²SCAN single point, 9 runs (spin-polarised): from 39 s (12 atoms, 24 k-points, light settings) to 73 s (12 atoms, 36 k-points) on 4 vCPUs (Intel Xeon), summing to 9.1 min.", "r²SCAN single point, 5 runs (spin-polarised): from 52 s (12 atoms, 192 k-points) to 2.4 min (24 atoms, 18 k-points, light settings) on 16 vCPUs, summing to 8.0 min.", "r²SCAN relaxation, 2 runs (spin-polarised): 75 s (12 atoms, 36 k-points, 6 steps) and 2.0 min (24 atoms, 24 k-points, 4 steps) on 16 vCPUs (Intel Xeon).", "r²SCAN single point with band energies, 3 runs (24 atoms, spin-polarised): from 50 s (18 k-points, bands at 13 k-points) to 4.9 min (96 k-points, bands at 103 k-points) on 16 vCPUs (Intel Xeon), summing to 9.7 min.", "r²SCAN+SOC single point with band energies, 2 runs (24 atoms, 18 k-points): 5.8 min (bands at 13 k-points) and 50 min (with a search for the band edges over many further k-points) on 16 vCPUs.", "Together these used 21 vCPU-hours."]}}